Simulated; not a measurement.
{"formula": "BaFeO3", "space_group": "P6_3/mmc", "property": "electric field gradients and quadrupole couplings", "method": {"name": "r²SCAN+U (U = 2.5 eV on Fe)", "program": "dft", "known_error": "These runs use the DFT code's usual PAW data, as the ground state did."}, "notes": ["The gradients are for atoms at rest. Vzz is the tensor's principal value of largest size. A coupling is the size of eQVzz/h, for the isotope's tabulated quadrupole moment Q (Stone, IAEA, INDC(NDS)-0833, 2021). A site's number counts its element's sites in the structure's order.", "The gradients are those of the magnetic state, whose order, uneven filling of the orbitals or slight distortion can give a site a gradient or an asymmetry that the structure's symmetry forbids. Where it makes a site's atoms differ, the largest is given. An NQR line leaves out the hyperfine field of that order, which would split it.", "The remaining notes are on the crystal's structure and ground state.", "A crystal with this formula and space group has been made, but this one began from another, predicted structure, and needn't have the same arrangement of atoms.", "r²SCAN+U can choose the wrong magnetic order, or give one to a crystal that really has none."], "caution": "Some of these results are doubtful; see the notes after them.", "values": {"sites": {"Ba1": {"Vzz_1e21_V_per_m2": 8.06, "asymmetry": 0.0, "isotope": "137Ba", "quadrupole_coupling_size_MHz": 46.0, "highest_NQR_line_MHz": 23.0}, "Ba2": {"Vzz_1e21_V_per_m2": 1.78, "asymmetry": 0.0, "isotope": "137Ba", "quadrupole_coupling_size_MHz": 10.2, "highest_NQR_line_MHz": 5.08}, "Fe": {"Vzz_1e21_V_per_m2": -0.71, "asymmetry": 0.0}, "O1": {"Vzz_1e21_V_per_m2": 12.5, "asymmetry": 0.07, "Vzz_axis": "towards a neighbouring Fe", "isotope": "17O", "quadrupole_coupling_size_MHz": 7.74, "highest_NQR_line_MHz": 2.32}, "O2": {"Vzz_1e21_V_per_m2": -8.65, "asymmetry": 0.05, "Vzz_axis": "at right angles to c", "isotope": "17O", "quadrupole_coupling_size_MHz": 5.36, "highest_NQR_line_MHz": 1.61}}}, "structure": {"cell": {"a": 5.684, "c": 9.342}, "sites": [["Ba", "2a", 0, 0, 0], ["Ba", "2c", "1/3", "2/3", 0.25], ["Fe", "4f", "1/3", "2/3", 0.6122], ["O", "6g", 0.5, 0, 0], ["O", "6h", 0.816, 0.632, 0.25]], "relaxed_in": "r²SCAN+U (U = 2.5 eV on Fe)", "starting_structure": "a calculated one from the Alexandria database"}, "ground_state": {"method": "r²SCAN+U", "program": "dft", "energy_above_hull_meV_per_atom": 28, "magnetic_order": "antiferromagnetic"}, "notes_on_the_results": {"notes": ["By Löwdin's projections in the DFT code, O1's p orbital along the axis of Vzz holds 1.49 electrons, and the two across it 1.75 each on average; O2's p orbital along the axis of Vzz holds 1.77 electrons, and the two across it 1.59 each on average. These counts move charge from anions to cations, so they compare only between sites with like neighbours, and to about 0.03 electron. In our tests such counts followed large changes of a gradient, but not always those of about 10%.", "At Ba1, Ba2 and Fe, a coarser mesh of k-points may change the gradient by up to a quarter, or by 0.04 × 10²¹ V/m² where it is small.", "The remaining notes are on the crystal's structure and ground state.", "The crystal lies 28 meV per atom above another structure of this formula, in space group R3m.", "The electrons with a U may settle in several states, and this is the lowest that a search found in this cell.", "The crystal comes out as a metal with its U, which suits insulators: a U favours moments, and an order of charges or orbitals that would open a gap can be missed."]}, "run_times": {"this_property": ["r²SCAN+U single point with electric field gradients (20 atoms, 847 k-points, spin-polarised): 7.6 min on 4 vCPUs (Intel Xeon).", "r²SCAN+U single point with electric field gradients on a coarser k-mesh as a check (20 atoms, 486 k-points, spin-polarised): 3.1 min on 4 vCPUs (Intel Xeon).", "r²SCAN+U single point (20 atoms, 196 k-points, spin-polarised): 30 s on 16 vCPUs (Intel Xeon).", "Together these used 51 vCPU-minutes."]}}